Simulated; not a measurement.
{"formula": "Sr2CdCl6", "space_group": "P2_1/c", "property": "effective masses", "method": {"name": "r²SCAN+rVV10 without spin–orbit coupling or phonons, as the bare bands' conductivity masses, averaged over each edge's carriers at 300 K", "program": "The DFT code and BoltzTraP2 26.3.1", "known_error": "We have no test on bands as narrow as its holes', whose masses depend strongly on the functional, and whose real carriers often hop as small polarons, while in our tests the electrons' masses of 12 semiconductors were 8% off HSE06's."}, "notes": ["A carrier's mass is the harmonic mean over directions.", "The distance to the next band is the least at one k-point, among the states within 0.1 eV of the edge.", "The remaining notes are on the crystal's structure and ground state.", "The gap of a halide in r²SCAN+rVV10 is typically 25 to 35% too narrow, by our tests."], "values": {"electron_mass_mₑ": 0.59, "electron_masses_by_direction_mₑ": {"at 11° from the normal to the bc plane": 0.64, "across that direction": 0.57}, "electron_density_of_states_mass_mₑ": 0.57, "effective_density_of_conduction_states_at_300_K_per_cm3": 1.1e+19, "conduction_bottom_at": "Γ", "distance_to_the_next_conduction_band_eV": 0.59, "hole_mass_mₑ": 4.3, "hole_masses_by_direction_mₑ": {"at 6° from the normal to the ab plane": 1.9, "along b": 10, "at 6° from a": 12}, "hole_density_of_states_mass_mₑ": 9.6, "effective_density_of_valence_states_at_300_K_per_cm3": 7.4e+20, "valence_top_at": "Γ", "distance_to_the_next_valence_band_eV": 0.0}, "structure": {"cell": {"a": 6.498, "b": 7.645, "c": 11.239, "beta": 123.82}, "sites": [["Sr", "4e", 0.2861, 0.1114, 0.7454], ["Cd", "2a", 0, 0, 0], ["Cl", "4e", 0.1359, 0.0353, 0.2608], ["Cl", "4e", 0.2181, 0.6896, 0.0585], ["Cl", "4e", 0.3965, 0.17, 0.0608]], "relaxed_in": "r²SCAN+rVV10", "starting_structure": "a calculated one from the Alexandria database"}, "ground_state": {"method": "r²SCAN+rVV10", "program": "dft", "energy_above_hull_meV_per_atom": 16, "magnetic_order": "none"}, "run_times": {"this_property": ["r²SCAN+rVV10 single point with band energies, 5 runs (18 atoms, 24 k-points): from 22 s (bands at 40 k-points) to 55 s (bands at 320 k-points) on 16 vCPUs (Intel Xeon), summing to 3.3 min.", "r²SCAN+rVV10 single point with band energies (18 atoms, 24 k-points, bands at 5 k-points): 23 s on 4 vCPUs (Intel Xeon).", "BoltzTraP2, band interpolation and Boltzmann transport (18 atoms, 10 bands, 547 irreducible k-points): 14 s on 4 vCPUs (AMD EPYC).", "Together these used 55 vCPU-minutes."]}}